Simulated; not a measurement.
{"formula": "Mo2Ni6Rh", "space_group": "C2/m", "property": "relaxed structure and formation energy", "method": {"name": "r²SCAN", "program": "dft", "known_error": "On alloys and other crystals with few anions or none in our tests, it missed measured formation enthalpies by 0.05 eV per atom and volumes by 1.5% on average. Its competing phases and elements may have used any of our builds. Put on one zero, their energies agreed within 0.13 meV per atom in nine of ten, but about one magnetic run in fifty ended in another state."}, "notes": ["A learned potential took the relaxation's first steps, and DFT finished it. No distortion of lower symmetry was looked for, except any that an order of spins or orbitals brings, so the crystal may be unstable against one.", "The hull is built from a list of measured and predicted phases of these elements, in the same method. Most of those were relaxed by a learned potential and then loosely by DFT, which in a few left the potential's cell as it was.", "In our tests the cohesive energies of 22 transition metals missed by 0.4 eV per atom on average, and a compound carries its elements' errors in proportion.", "The states at the Fermi level are averaged over about 0.1 eV.", "A label such as Ni1 counts that element's sites, in the structure's order.", "The formation energy is relative to bcc Mo, ferromagnetic fcc Ni and fcc Rh.", "Our list of phases has no other structure of this formula, so none was compared."], "values": {"formation_energy_eV_per_atom": -0.054, "energy_above_hull_meV_per_atom": 29, "cohesive_energy_eV_per_atom": 5.01, "band_gap_eV": 0.0, "states_at_fermi_level_per_eV_per_atom": 0.59, "unenhanced_sommerfeld_coefficient_mJ_per_K2_per_mol_of_atoms": 1.4, "density_g_per_cm3": 10.09, "volume_Å3_per_atom": 11.84, "magnetic_order": "none", "dimensions_of_bonding": 3, "is_polar": false, "nearest_neighbours_Å": {"Mo–Ni": 2.49, "Ni–Ni": 2.52, "Ni–Rh": 2.57}, "neighbours": {"Mo": "10 Ni at 2.49 to 2.66 Å and 2 Rh at 2.60 Å [cuboctahedron]", "Ni1": "8 Ni (3 at 2.52, 3 at 2.55 and 2 at 2.57 Å), 3 Mo (1 at 2.53 and 2 at 2.56 Å) and 1 Rh at 2.59 Å [cuboctahedron]", "Ni2": "3 Mo (2 at 2.49 and 1 at 2.50 Å) and 9 Ni at 2.52 to 2.57 Å [cuboctahedron]", "Ni3": "5 Ni (1 at 2.54, 2 at 2.55 and 2 at 2.58 Å), 4 Mo (2 at 2.55, 1 at 2.63 and 1 at 2.66 Å) and 3 Rh (1 at 2.57 and 2 at 2.58 Å) [cuboctahedron]", "Rh": "8 Ni (2 at 2.57, 4 at 2.58 and 2 at 2.59 Å) and 4 Mo at 2.60 Å [cuboctahedron]"}, "shortest_distances_of_other_pairs_Å": {"Mo–Mo": 3.59, "Rh–Rh": 3.59}, "lowest_mixture_of_other_formulas": [{"formula": "MoNi3", "space_group": "Pmmn", "share_of_atoms": 0.444, "formation_energy_eV_per_atom": -0.054, "structure_is_from": "the Materials Project"}, {"formula": "MoNi2Rh", "space_group": "Pnma", "share_of_atoms": 0.444, "formation_energy_eV_per_atom": -0.133, "structure_is_by_analogy": true}, {"formula": "Ni", "share_of_atoms": 0.111}], "energy_above_that_mixture_meV_per_atom": 29}, "structure": {"cell": {"a": 8.163, "b": 3.589, "c": 7.7, "beta": 109.19}, "sites": [["Mo", "4i", 0.3255, 0, 0.7673], ["Ni", "4i", 0.0027, 0, 0.3371], ["Ni", "4i", 0.3337, 0, 0.446], ["Ni", "4i", 0.334, 0, 0.1157], ["Rh", "2a", 0, 0, 0]], "relaxed_in": "r²SCAN", "before_relaxation": {"source": "a calculated one from the Alexandria database", "space_group": "C2/m", "cell": {"a": 8.248, "b": 3.634, "c": 7.783, "beta": 109.14}, "sites": [["Mo", "4i", 0.3259, 0, 0.7676], ["Ni", "4i", 0.0022, 0, 0.3365], ["Ni", "4i", 0.3333, 0, 0.446], ["Ni", "4i", 0.334, 0, 0.1154], ["Rh", "2a", 0, 0, 0]]}}, "notes_on_the_results": {"notes": ["No lower state came from starting with parallel spins."]}, "run_times": {"relaxation_and_ground_state": ["The learned potential PET-OMat, first guess at the structure, which DFT may not use (9 atoms): 9 s on 4 vCPUs (AMD EPYC).", "r²SCAN single point, 4 runs (9 atoms): from 9 s (300 k-points, light settings) to 21 s (300 k-points, spin-polarised, light settings) on 4 vCPUs (AMD EPYC), summing to 64 s.", "r²SCAN single point (9 atoms, 864 k-points): 24 s on 16 vCPUs (AMD EPYC).", "r²SCAN relaxation (9 atoms, 400 k-points, 5 steps): 12 s on 16 vCPUs (AMD EPYC).", "r²SCAN single point with band energies (9 atoms, 480 k-points, bands at 516 k-points): 15 s on 16 vCPUs (AMD EPYC).", "Together these used 18 vCPU-minutes."]}}